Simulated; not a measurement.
{"material": "amorphous Sb₁₁Ge₁₀Se₆₇Te₁₂", "nominal_atomic_percent": {"Ge": 10.0, "Sb": 11.0, "Se": 67.0, "Te": 12.0}, "how_its_cells_were_made": "A learned potential (a NEP) cooled 6 melts of about 100 atoms (starting temperature 1200 K) at 0.7 K/ps, under 0.3 GPa, and another, PET-MAD, annealed them. VASP, in r²SCAN+rVV10 without spin, then relaxed each glass's atoms and volume at 0 K. The melts were cooled under a load, which was chosen to bring six trial glasses near their measured densities. So fast a quench leaves more disorder than a real glass has, and the composition may really crystallise or unmix.", "cell": "Number 3 of 6. One cell's values scatter about the glass's.", "atoms_in_the_cell": {"Ge": 10, "Sb": 10, "Se": 66, "Te": 12}, "structure": {"method": "A learned potential's quench, last relaxed in r²SCAN+rVV10 by our DFT code.", "cubic_cell_side_angstrom": 14.483, "positions_angstrom": {"Ge": [[7.43, 11.25, 1.36], [9.03, 1.48, 9.22], [13.84, 5.05, 10.83], [9.66, 13.18, 6.68], [5.24, 8.21, 9.51], [9.89, 10.06, 6.66], [3.35, 14.31, 8.31], [8.39, 4.28, 3.35], [5.57, 0.76, 10.38], [12.69, 7.58, 8.35]], "Sb": [[11.07, 10.18, 10.48], [4.75, 13.55, 14.26], [9.22, 14.39, 2.2], [14.45, 13.76, 0.34], [2.58, 4.5, 9.17], [1.88, 3.94, 12.94], [10.99, 11.54, 14.3], [6.26, 12.36, 7.48], [9.39, 4.76, 9.82], [3.84, 2.65, 1.26]], "Se": [[8.67, 2.98, 1.35], [4.98, 4.94, 10.19], [8.08, 9.77, 5.1], [3.57, 7.63, 7.85], [12.96, 8.85, 2.72], [9.67, 5.92, 13.44], [1.98, 4.83, 4.36], [11.29, 2.51, 4.11], [3.87, 13.59, 10.54], [1.9, 9.54, 11.98], [13.8, 9.58, 8.39], [7.74, 14.18, 10.14], [1.83, 11.42, 13.47], [2.71, 1.42, 4.36], [9.06, 11.5, 8.37], [11.33, 11.72, 5.68], [12.89, 12.02, 1.57], [7.69, 3.26, 8.46], [4.85, 1.73, 8.31], [13.71, 4.09, 12.97], [1.16, 0.65, 7.97], [2.01, 1.63, 14.2], [10.5, 2.56, 10.71], [10.73, 0.26, 0.04], [5.23, 3.43, 13.57], [7.27, 12.86, 14.09], [13.99, 12.65, 10.88], [9.31, 3.12, 5.23], [0.58, 1.49, 3.39], [13.89, 3.23, 9.25], [0.43, 12.78, 4.73], [7.81, 9.06, 0.58], [4.99, 10.53, 10.01], [10.65, 0.62, 7.67], [13.72, 5.92, 6.94], [13.53, 14.33, 12.47], [12.71, 1.23, 0.84], [3.84, 12.84, 6.54], [4.61, 6.9, 11.4], [0.54, 3.74, 2.66], [12.4, 4.1, 7.63], [5.11, 0.52, 1.89], [12.09, 6.63, 10.51], [2.81, 6.48, 1.01], [8.84, 10.82, 11.7], [9.3, 6.45, 3.12], [0.91, 7.46, 14.41], [13.13, 6.49, 2.35], [5.67, 11.49, 2.89], [4.03, 11.42, 1.1], [9.56, 11.71, 2.36], [10.5, 7.85, 7.3], [12.71, 10.06, 12.6], [7.61, 13.62, 5.58], [7.98, 5.04, 12.04], [11.11, 0.15, 3.95], [6.03, 4.53, 3.42], [6.32, 1.64, 12.47], [7.59, 7.9, 9.19], [11.84, 12.6, 9.91], [2.08, 2.52, 10.81], [1.4, 6.26, 10.69], [4.71, 8.03, 4.21], [11.27, 8.94, 14.13], [2.06, 3.09, 5.91], [6.22, 9.93, 6.48]], "Te": [[4.76, 6.25, 6.05], [5.36, 8.12, 0.57], [10.71, 3.98, 0.19], [13.61, 9.14, 5.31], [14.16, 13.25, 7.11], [11.55, 5.98, 4.25], [2.48, 8.17, 3.08], [8.09, 8.37, 11.67], [0.38, 9.81, 0.82], [2.44, 10.39, 9.67], [6.23, 5.6, 0.97], [1.5, 10.48, 5.17]]}}, "density": {"method": "The volume that VASP's r²SCAN+rVV10 gave after the learned potential's quench.", "known_error": "It was about 4% under the measured density in 32 chalcogenide glasses and films.", "g_per_cm3": 4.75}, "thermal_conductivity": {"method": "Calculated by the harmonic theory of Allen and Feldman, in r²SCAN+rVV10 without spin, by our plane-wave PAW DFT code. That relaxed the cell's atoms again at its volume, to 0.003 eV/Å, and found its force constants by perturbation theory, at 300 eV and Γ. They were interpolated to 4×4×4 wavevectors, with the long-ranged forces of the Born charges. A mode's diffusivity sums its couplings to the others by the heat flux, and we gave that sum's delta function a Gaussian's standard deviation of 0.35 meV, which is four spacings of the lower half of the modes. The modes have Bose–Einstein statistics, and the structure is frozen at every temperature. Anharmonicity, the long free paths of sound waves, any electrons' heat and a film's interfaces are left out.", "known_error": "It usually reads low, and it failed its check on changes. For about 35 chalcogenide glasses and films at room temperature, it gave a median of about 0.75 of the measured value, and 0.6 to 1.15 for eight in ten. Most bulk selenides read about 0.7, as did Ge₂Sb₂Te₅, the best-measured film, while one laboratory's films and two Te-rich glasses mostly read high. It followed the changes among bulk Ge–Ga–Se glasses, but among like tellurides it did worse than assuming none. Other temperatures are unchecked, and many such glasses soften or crystallise below 600 K.", "at_300_k_w_per_m_k": 0.132, "along_x_y_and_z_at_300_k_w_per_m_k": [0.132, 0.148, 0.118], "by_temperature_w_per_m_k": {"100 K": 0.122, "150 K": 0.128, "200 K": 0.131, "250 K": 0.132, "300 K": 0.132, "400 K": 0.133, "500 K": 0.133, "600 K": 0.134}}, "dielectric_response": {"method": "Perturbation theory in r²SCAN+rVV10 by our DFT code, on one shifted k-point, with the ions' part from the harmonic modes at Γ. One soft mode can dominate that part in a cell.", "known_error": "These weren't checked against measurements, and defect levels in a quenched cell's gap can inflate them. In 99 chalcogenide cells the electronic constant was a median 6% above that of a method in VASP, and the static one 9%.", "electronic_dielectric_constant": 8.84, "static_dielectric_constant": 16.0, "mean_born_charges_e": {"Ge": 2.53, "Sb": 2.92, "Se": -1.02, "Te": 1.08}}, "run_times": ["r²SCAN+rVV10 relaxation, perturbation theory with a field and Allen–Feldman sums in our DFT code (98 atoms): 1,185 s on 16 vCPUs (AMD EPYC)."]}